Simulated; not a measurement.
{"formula": "AgGa", "space_group": "Pmmn", "property": "relaxed structure and formation energy", "method": {"name": "r²SCAN", "program": "dft", "known_error": "On alloys and other crystals with few anions or none in our tests, it missed measured formation enthalpies by 0.05 eV per atom and volumes by 1.5% on average. Its competing phases and elements may have used any of our builds. Put on one zero, their energies agreed within 0.13 meV per atom in nine of ten, but about one magnetic run in fifty ended in another state."}, "notes": ["A learned potential took the relaxation's first steps, and DFT finished it. No distortion of lower symmetry was looked for, except any that an order of spins or orbitals brings, so the crystal may be unstable against one.", "The hull is built from a list of measured and predicted phases of these elements, in the same method. Most of those were relaxed by a learned potential and then loosely by DFT, which in a few left the potential's cell as it was.", "In our tests the cohesive energies of 22 transition metals missed by 0.4 eV per atom on average, and a compound carries its elements' errors in proportion.", "The states at the Fermi level are averaged over about 0.1 eV.", "The formation energy is relative to fcc Ag and α-Ga."], "structure": {"origin_choice": 2, "cell": {"a": 2.918, "b": 4.851, "c": 4.792}, "sites": [["Ag", "2a", 0.25, 0.25, 0.1017], ["Ga", "2b", 0.25, 0.75, 0.4019]], "relaxed_in": "r²SCAN", "before_relaxation": {"source": "a calculated one from the Alexandria database", "space_group": "Pmmn", "origin_choice": 2, "cell": {"a": 2.993, "b": 4.844, "c": 4.84}, "sites": [["Ag", "2a", 0.25, 0.25, 0.1029], ["Ga", "2b", 0.25, 0.75, 0.4011]]}}, "values": {"formation_energy_eV_per_atom": 0.024, "energy_above_hull_meV_per_atom": 34, "cohesive_energy_eV_per_atom": 2.83, "band_gap_eV": 0.0, "states_at_fermi_level_per_eV_per_atom": 0.25, "unenhanced_sommerfeld_coefficient_mJ_per_K2_per_mol_of_atoms": 0.6, "density_g_per_cm3": 8.7, "volume_Å3_per_atom": 16.96, "magnetic_order": "none", "dimensions_of_bonding": 3, "is_polar": false, "nearest_neighbours_Å": {"Ag–Ga": 2.79}, "neighbours": {"Ag": "6 Ga (2 at 2.79 and 4 at 2.82 Å) and 6 Ag (2 at 2.92 and 4 at 2.99 Å) [anticuboctahedron]", "Ga": "6 Ag (2 at 2.79 and 4 at 2.82 Å) and 6 Ga (2 at 2.92 and 4 at 2.98 Å) [anticuboctahedron]"}, "lowest_mixture_of_other_formulas": [{"formula": "Ag3Ga", "space_group": "R3", "share_of_atoms": 0.667, "formation_energy_eV_per_atom": -0.014, "structure_is_by_analogy": true}, {"formula": "Ga", "share_of_atoms": 0.333}], "energy_above_that_mixture_meV_per_atom": 34}, "measured": ["Measured on GaAg (Pm-3m): volume 15.94 Å³/atom (diffraction)."], "notes_on_the_results": {"notes": ["Another structure of this formula, one built by analogy with a form of AuGa, in space group Pnma, lies 6 meV per atom below the crystal. That structure has a formation energy of 0.018 eV per atom and 17.5 Å³ per atom, and is listed with 8 atoms in its primitive cell. On its own mesh of k-points, that structure's gap is zero in r²SCAN.", "The relaxed crystal is itself among the listed phases, one from Alexandria.", "No lower state came from starting with parallel spins."]}, "run_times": {"relaxation_and_ground_state": ["The learned potential PET-MAD, first guess at the structure, which DFT may not use (4 atoms): 15 s on 4 vCPUs (AMD EPYC).", "r²SCAN single point, 4 runs (4 atoms): from 6 s (128 k-points, spin-polarised) to 10 s (450 k-points, spin-polarised, light settings) on 4 vCPUs (Intel Xeon), summing to 32 s.", "r²SCAN relaxation, 2 runs (4 atoms, 6 steps): 14 s (576 k-points) and 70 s (3,000 k-points) on 4 vCPUs (Intel Xeon Platinum 8488C).", "r²SCAN single point with band energies (4 atoms, 648 k-points, bands at 508 k-points): 11 s on 4 vCPUs (Intel Xeon 6975P-C).", "Together these used 9.5 vCPU-minutes."]}}